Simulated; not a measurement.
{"formula": "MnAuGa", "space_group": "P-6m2", "property": "electric field gradients and quadrupole couplings", "method": {"name": "r²SCAN", "program": "dft", "known_error": "These runs use the DFT code's usual PAW data, as the ground state did."}, "notes": ["The gradients are for atoms at rest. Vzz is the tensor's principal value of largest size. A coupling is the size of eQVzz/h, for the isotope's tabulated quadrupole moment Q (Stone, IAEA, INDC(NDS)-0833, 2021).", "Spin–orbit coupling is left out, which can move the gradients at and beside Au. In our tests it moved some heavy elements' by next to nothing, and Bi's in Bi₂Se₃ by over half.", "The remaining notes are on the crystal's structure and ground state.", "r²SCAN can give a metal moments that are too large, or that the real one lacks, and can choose the wrong order.", "r²SCAN's large moments on Mn made several metals' volumes over 5% too large in our tests."], "caution": "Some of these results are doubtful; see the notes after them.", "values": {"sites": {"Mn": {"Vzz_1e21_V_per_m2": -1.04, "asymmetry": 0.0, "isotope": "55Mn", "quadrupole_coupling_size_MHz": 8.26, "highest_NQR_line_MHz": 2.48}, "Au": {"Vzz_1e21_V_per_m2": 14.9, "asymmetry": 0.0, "Vzz_axis": "along c", "isotope": "197Au", "quadrupole_coupling_size_MHz": 197, "highest_NQR_line_MHz": 98.3}, "Ga": {"Vzz_1e21_V_per_m2": 9.37, "asymmetry": 0.0, "isotope": "69Ga", "quadrupole_coupling_size_MHz": 38.8, "highest_NQR_line_MHz": 19.4}}}, "structure": {"cell": {"a": 4.372, "c": 2.993}, "sites": [["Mn", "1a", 0, 0, 0], ["Au", "1d", "1/3", "2/3", 0.5], ["Ga", "1f", "2/3", "1/3", 0.5]], "relaxed_in": "r²SCAN", "starting_structure": "a calculated one from the Alexandria database"}, "ground_state": {"method": "r²SCAN", "program": "dft", "energy_above_hull_meV_per_atom": 41, "magnetic_order": "antiferromagnetic"}, "notes_on_the_results": {"notes": ["By Löwdin's projections in the DFT code, Au's d orbitals hold 9.62 electrons, and dxy + dx²−y² − (dxz + dyz)/2 − dz² is −0.11, with z along the axis of Vzz. These counts move charge from anions to cations, so they compare only between sites with like neighbours, and to about 0.03 electron. A positive imbalance makes Vzz more positive, but uneven p orbitals, which aren't counted, often outweigh it.", "The gradient at Au is less sure than the known error says. Those of linear gold(I) were 11 to 38% too small, and those of square-planar gold(III) up to 1.9 mm/s off, most of all where the measured one is near zero.", "At Mn and Ga, a coarser mesh of k-points may change the gradient by up to a quarter, or by 0.04 × 10²¹ V/m² where it is small.", "The gradients are those of the magnetic state, whose order, uneven filling of the orbitals or slight distortion can give a site a gradient or an asymmetry that the structure's symmetry forbids. Where it makes a site's atoms differ, the largest is given. Vzz runs from +14.3 to +14.9 at Au and from +8.00 to +9.37 at Ga. An NQR line leaves out the hyperfine field of that order, which would split it."]}, "run_times": {"this_property": ["r²SCAN single point with electric field gradients (12 atoms, 1,350 k-points, spin-polarised): 9.4 min on 4 vCPUs (Intel Xeon).", "r²SCAN single point with electric field gradients on a coarser k-mesh as a check (12 atoms, 605 k-points, spin-polarised): 96 s on 4 vCPUs (Intel Xeon).", "r²SCAN single point (12 atoms, 1,536 k-points, spin-polarised): 71 s on 16 vCPUs (Intel Xeon).", "Together these used 63 vCPU-minutes."]}}